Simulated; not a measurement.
{"formula": "Tl2Hg3Te4", "space_group": "C2/c", "property": "relaxed structure and ground state", "method": {"name": "PBE+D3", "program": "dft", "in_general": "The crystal is relaxed with density functional theory in a plane-wave PAW code, using PBE+D3, with spin. That is PBE, a GGA functional, with the D3(BJ) correction for dispersion forces. DFT starts from a learned potential's guess (PET-MAD or PET-OMat) where that lies near the starting structure, and from the starting structure too where the guess goes far. A few collinear magnetic orders are tried wherever a moment survives, and the relaxation keeps the starting symmetry unless such an order lowers it. All this is at 0 K, for perfectly ordered crystals, without zero-point energy, spin–orbit coupling or a Hubbard U.", "caveats": ["Spin–orbit coupling, which is left out, may narrow or close this gap. In our tests on 202 insulators with thallium, pooled over methods from PBE and r²SCAN to hybrids and G₀W₀, it took 0.15 eV off the gap in the median, and up to 1.0."]}, "structure": {"cell": {"a": 12.616, "b": 7.493, "c": 13.655, "beta": 117.83}, "sites": [["Tl", "8f", 0.152, 0.0851, 0.0411], ["Hg", "4e", 0, 0.1412, 0.25], ["Hg", "8f", 0.06, 0.3756, 0.6515], ["Te", "8f", 0.1105, 0.3676, 0.4395], ["Te", "8f", 0.1909, 0.0973, 0.7766]], "relaxed_in": "PBE+D3", "starting_structure": "a measured one from the Crystallography Open Database", "before_relaxation": {"space_group": "C2/c", "cell": {"a": 12.648, "b": 7.357, "c": 13.701, "beta": 117.48}, "sites": [["Tl", "8f", 0.1516, 0.0912, 0.0383], ["Hg", "4e", 0, 0.1381, 0.25], ["Hg", "8f", 0.0692, 0.3858, 0.6519], ["Te", "8f", 0.1053, 0.3702, 0.4337], ["Te", "8f", 0.185, 0.0987, 0.7702]]}}, "values": {"volume_Å3_per_atom": 31.71, "density_g_per_cm3": 8.85, "formation_energy_eV_per_atom": -0.164, "band_gap_eV": 0.46, "least_direct_gap_eV": 0.46, "magnetic_order": "none"}, "measured": ["Measured at an unlisted temperature: a = 12.648 Å, b = 7.357 Å, c = 13.701 Å and β = 117.48° (Johnsen et al., Chemistry of Materials, 2011; COD 4000819). The relaxed volume is 0.9% larger. In the measured cell, the relaxed fractional coordinates put every atom within 0.14 Å of its measured place."], "notes_on_the_results": {"notes": ["Relaxed Tl₂Hg₃Te₄: space group C2/c, 18 atoms in the primitive cell, 31.71 Å³ per atom, 8.85 g/cm³", "Neighbours: Tl has 5 Te at 3.31 to 3.87 Å, 1 Hg at 3.50 Å and 1 Tl at 3.69 Å [1 more Te at 4.04 Å]. Hg1 has 4 Te (2 at 2.85 and 2 at 2.88 Å) [HgTe₄ tetrahedron, angles 103 to 121°]. Hg2 has 4 Te (2 at 2.71 to 2.72 and 2 at 3.24 to 3.27 Å, the nearest two 162° apart) and 1 Tl at 3.50 Å [HgTe₄, with angles of 73 to 162°]. Te1 has 3 Hg (1 at 2.72, 1 at 2.85 and 1 at 3.24 Å, the nearest two 93° apart) and 2 Tl at 3.31 and 3.61 Å. Te2 has 3 Hg (1 at 2.71, 1 at 2.88 and 1 at 3.27 Å, the nearest two 100° apart) and 3 Tl (1 at 3.31, 1 at 3.34 and 1 at 3.87 Å). The shortest Hg–Hg distance is 3.65 Å.", "DFT ends in this structure both from the starting structure and from a learned potential's guess.", "Formation energy: −0.164 eV per atom, from hcp Tl (space group P6_3/mmc), bcc Hg (space group Im-3m; PBE+D3 puts this form 10 meV per atom lower than α-Hg) and trigonal Te (space group P3_121).", "Magnetism: no moments survive from a start with parallel spins.", "Band gap (PBE+D3): 0.46 eV, direct, at Γ. Spin–orbit coupling, which is left out, may narrow or close this gap. In our tests on 202 insulators with thallium, pooled over methods from PBE and r²SCAN to hybrids and G₀W₀, it took 0.15 eV off the gap in the median, and up to 1.0."]}, "run_times": {"this_calculation": ["PBE+D3 single point, 2 runs (18 atoms, 15 k-points, spin-polarised): 14 to 15 s each on 4 vCPUs (AMD EPYC).", "PBE+D3 single point, 2 runs (18 atoms, 120 k-points): 11 to 17 s each on 16 vCPUs.", "PBE+D3 relaxation, 2 runs (18 atoms): 13 s (75 k-points, 2 steps) and 25 s (32 k-points, 9 steps) on 16 vCPUs (AMD EPYC).", "PBE+D3 relaxation, 2 runs (18 atoms, 15 k-points, 5 steps): 16 to 23 s each on 4 vCPUs (AMD EPYC).", "PBE+D3 single point with band energies, 2 runs (18 atoms, 50 k-points): 8 s (bands at 23 k-points) and 25 s (bands at 90 k-points) on 16 vCPUs.", "s-dftd3, D3 dispersion energies at several volumes (18 atoms): 2 s on 4 vCPUs (AMD EPYC).", "Together these used 31 vCPU-minutes."]}}